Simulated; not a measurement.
{"formula": "Zr2Ni", "space_group": "I4/mcm", "property": "the elastic constants, and the bulk, shear and Young's moduli", "method": {"name": "small strains, starting from the crystal as relaxed in RPBE", "program": "our DFT code", "run_in": "RPBE", "as_run": ["Our DFT code strained the relaxed crystal, in RPBE."], "in_general": "The cell is strained slightly along each independent direction, its atoms are relaxed, and the elastic constants are read from the stresses, in the ground state's own method and magnetic order. The moduli are Hill's means for a dense polycrystal at 0 K. They say how a perfect crystal gives at first, and nothing of when it yields or breaks. Our DFT code, VASP or ABINIT gives the forces and stresses, and our own scripts fit the constants to them. Outside our DFT code they also relax the atoms, and they correct VASP's stress for its cutoff."}, "notes": ["Our DFT code strained the relaxed crystal, in RPBE."], "caution": "Some of these results are doubtful; see the notes after them.", "structure": {"cell": {"a": 6.55, "c": 5.292}, "sites": [["Zr", "8h", 0.1635, 0.6635, 0], ["Ni", "4a", 0, 0, 0.25]], "relaxed_in": "RPBE", "starting_structure": "a measured one from the Crystallography Open Database"}, "values": {"bulk_modulus_in_GPa": 112, "shear_modulus_in_GPa": 18, "Young's_modulus_in_GPa": 50}, "notes_on_the_results": {"notes": ["Elastic constants in GPa (atoms relaxed under strains of about 2%, x along a and y in the plane of a and b): C₁₁ = 150, C₁₂ = 119, C₁₃ = 82.8, C₃₃ = 149, C₄₄ = 21.2, C₆₆ = 6.5.", "A polycrystal, by Hill's mean: bulk modulus 112 GPa, shear modulus 17.7 GPa, Young's modulus 50.4 GPa, Poisson's ratio 0.43. The crystal is so anisotropic that the mean is only a rough guide, since Reuss's and Voigt's bounds put the shear modulus between 14.7 and 20.7 GPa."]}, "run_times": {"this_calculation": ["Our DFT code, RPBE relaxation in a fixed cell for the elastic constants, 4 runs (6 atoms, 13×13×13 k-mesh): from 51 s (4 steps) to 96 s (5 steps) on 16 vCPUs (AMD EPYC), summing to 4.5 min."]}}